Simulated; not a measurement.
{"formula": "Ca11Si9As16", "space_group": "P1", "property": "spin–orbit splittings at the band edges", "method": {"name": "r²SCAN with spin–orbit coupling", "program": "dft", "known_error": "In our tests on 11 semiconductors with no atom heavier than tellurium, r²SCAN's split-off energies were typically 5% under the measured ones (in Carrier and Wei, arXiv:cond-mat/0403409), while its gaps are usually too narrow, and its spin splittings have had only one test against measurement (Sakano et al., arXiv:1205.3005)."}, "notes": ["The bands, and so the gap, were made self-consistent with spin–orbit coupling, with no atom moved.", "Coordinates of k are in the reciprocal axes of the conventional cell."], "caution": "The crystal's structure or ground state is in some doubt; see the notes after the results.", "values": {"r²SCAN_gap_without_the_coupling_eV": 0.88, "r²SCAN_gap_with_the_coupling_eV": 0.86, "valence_top_at": "near k = (0.27, 0.26, 0.44)", "conduction_bottom_at": "near k = (0.44, −0.46, 0.04)", "valence_spin_splitting_meV": 33, "conduction_spin_splitting_meV": 9}, "structure": {"cell": {"a": 7.119, "b": 7.287, "c": 17.576, "alpha": 90.28, "beta": 89.71, "gamma": 111.42}, "sites": [["Ca", "1a", 0, 0, 0], ["Ca", "1a", -0.002, 0.9667, 0.2577], ["Ca", "1a", 0.4799, 0.5253, 0.7551], ["Ca", "1a", 0.479, 0.4906, 0.5049], ["Ca", "1a", 0.4856, 0.4838, -0.0008], ["Ca", "1a", 0.4926, 0.0066, 0.8795], ["Ca", "1a", 0.4966, 0.0033, 0.3809], ["Ca", "1a", 0.4995, 0.965, 0.1242], ["Ca", "1a", 0.9761, 0.4883, 0.8782], ["Ca", "1a", 0.9818, 0.4852, 0.3825], ["Ca", "1a", 0.9921, 0.0161, 0.5017], ["Si", "1a", 0.0163, 0.9585, 0.8087], ["Si", "1a", 0.0665, 0.4316, 0.1811], ["Si", "1a", 0.4155, 0.0715, 0.6808], ["Si", "1a", 0.4571, 0.5349, 0.3124], ["Si", "1a", 0.5308, 0.971, 0.57], ["Si", "1a", 0.5665, 0.4316, 0.2006], ["Si", "1a", 0.9154, 0.0759, 0.6997], ["Si", "1a", 0.9581, 0.5338, 0.0695], ["Si", "1a", 0.9911, 0.5994, 0.6212], ["As", "1a", 0.202, 0.7807, 0.7432], ["As", "1a", 0.2224, 0.26, 0.6373], ["As", "1a", 0.2324, 0.7518, 0.5124], ["As", "1a", 0.232, 0.2409, 0.872], ["As", "1a", 0.2363, 0.7366, 0.0009], ["As", "1a", 0.2448, 0.2507, 0.3741], ["As", "1a", 0.2588, 0.2427, 0.1381], ["As", "1a", 0.2628, 0.7085, 0.255], ["As", "1a", 0.725, 0.7875, 0.6295], ["As", "1a", 0.7189, 0.2535, 0.7451], ["As", "1a", 0.7314, 0.7403, 0.3815], ["As", "1a", 0.7405, 0.7539, 0.8782], ["As", "1a", 0.7348, 0.2501, 0.5071], ["As", "1a", 0.7467, 0.2477, 0.0082], ["As", "1a", 0.7578, 0.2435, 0.2438], ["As", "1a", 0.7641, 0.708, 0.1278]], "relaxed_in": "r²SCAN", "starting_structure": "a calculated one from the Materials Project"}, "ground_state": {"method": "r²SCAN", "program": "dft", "energy_above_hull_meV_per_atom": 53, "magnetic_order": "none"}, "notes_on_the_results": {"notes": ["Without the coupling, neither edge is a threefold level that lies clear of the other bands, so no split-off energy is given.", "Spins at the valence edge: the band's two branches lie 33 meV apart, with their spins roughly along [1 0 −3]. The edge is a valley away from the k-points at which time reversal makes them meet, so it has no linear coefficient. Of such points the band comes nearest to the edge at the zone-boundary point k = (0.5, 0, 0), 59 meV lower, near which its branches part by 2αk, with α of 0.09 eV Å roughly along [1 −3 0], under 0.05 roughly along [3 2 0], and next to nothing at right angles to both.", "Spins at the conduction edge: the band's two branches lie 8.9 meV apart. The edge lies 0.060 Å⁻¹ from the zone-boundary point k = (0.5, −0.5, 0), where time reversal makes them meet, and 18 meV lower than the band there. That is more than the splitting, so the edge has been moved by something else, and no linear coefficient describes it. Close to that point the band's branches part by 2αk, with α of 0.28 eV Å roughly along [3 −2 0] and next to nothing across it, which doesn't count as the edge's.", "The remaining notes are on the crystal's structure and ground state.", "The crystal's relaxation moved far from the starting structure.", "At its size, the gap in r²SCAN is typically 20 to 40% too narrow, by our tests, and can be under half the real one."]}, "run_times": {"this_property": ["r²SCAN+SOC single point with band energies (36 atoms, 24 k-points, with a search for the band edges over many further k-points): 6.2 min on 16 vCPUs (AMD EPYC)."]}}